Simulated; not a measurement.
{"formula": "Hf4C3P", "space_group": "R-3m", "property": "optical response and colour of a metal", "method": {"name": "r²SCAN", "program": "dft", "known_error": "In our tests on 21 metals, its reflectance near 633 nm missed the measured one by 4 percentage points in the median, but by 19 to 28 in copper, TiN and AuAl₂, and in an earlier test by 38 in VN."}, "notes": ["The spectrum is that of independent particles, without local fields or spin–orbit coupling. The free electrons' damping isn't calculated, but taken as 0.1 eV. The transitions between bands are smeared by 0.1 eV, and their lifetimes, which would smooth peaks and dips, are left out.", "A reflectance is a flat surface's at normal incidence, and the colour is that of its mirror reflection in daylight. They and ε are means over polarisations. The film is free-standing and has that mean ε, and the sunlight is AM1.5G. The sphere is far smaller than the wavelength, and a value for a range is a mean over photon energy.", "The lowest plasmon is taken as the first energy at which ε₁ rises through zero with an ε₂ under 2, or under 5 if that zero is sharp. The strongest peak of energy loss can lie far higher. Over 8 eV ε₁ often grazes zero, so the plasmon can be many eV wide, and another zero could have counted. Its energy hasn't been tested against measurement."], "caution": "The crystal's structure or ground state is in some doubt; see the notes after the results.", "structure": {"cell": {"a": 3.358, "c": 33.846}, "sites": [["Hf", "6c", 0, 0, 0.1146], ["Hf", "6c", 0, 0, 0.3714], ["C", "3a", 0, 0, 0], ["C", "6c", 0, 0, 0.2537], ["P", "3b", 0, 0, 0.5]], "relaxed_in": "r²SCAN", "starting_structure": "a calculated one, made by putting other elements into a structure from the Materials Project or the Crystallography Open Database and relaxing it with the learned potential PET-OMat"}, "values": {"unscreened_plasma_energy_of_free_electrons_eV": 4.13, "least_unscreened_plasma_energy_over_polarisations_eV": 1.71, "polarisation_of_plasmon_and_onset": "across c", "lowest_plasmon_eV": 20.83, "interband_onset_eV": null, "reflectance_percent": {"450 nm": 41, "550 nm": 40, "633 nm": 41, "650 nm": 43}, "permittivity_at_633_nm": {"ε1": 3.8, "ε2": 12}, "interband_ε2": {"0.5 eV": 1.3, "0.75 eV": 6.1, "1 eV": 11, "1.25 eV": 23, "1.5 eV": 26, "2 eV": 12, "3 eV": 12, "5 eV": 10}, "colour_CIELAB": {"L*": 69, "a*": 1, "b*": -1, "C*": 1}, "sunlight_absorbed_by_an_opaque_piece_percent": 52, "daylight_through_a_10_nm_film_percent": 35, "width_of_hyperbolic_range_eV": 0.52, "absorption_of_a_small_sphere_in_water_um2_per_um3": {"400 to 700 nm": 14, "700 to 1350 nm": 6.7}, "mean_interband_ε2_from_800_to_2500_nm": 14}, "ground_state": {"method": "r²SCAN", "program": "dft", "energy_above_hull_meV_per_atom": 21, "magnetic_order": "none"}, "notes_on_the_results": {"notes": ["The free electrons' plasma energy is 4.13 eV (4.9 across c and 1.7 along c). The plasmon is given for light polarised across c, where the crystal conducts best. That polarisation's ε₁ first rises through zero at 1.11 eV, but with an ε₂ of 11 that is too damped to count as a plasmon. The lowest zero that is sharp, or has little loss, is the plasmon at 20.83 eV.", "Up to 8 eV, the mean ε₂ of the transitions between bands has a local peak of 25 at 1.4 eV. For light polarised across c, the ε₂ of the transitions between bands is already over 1 at 0.3 eV, the lowest energy that is looked at, so no onset is given. A clear window, in which it stays under 1 just above the plasmon, is looked for only where the plasmon lies under 5 eV.", "At 633 nm, depending on the polarisation, it reflects 40% across c and 43% along c, a contrast of 2 points by the unrounded values.", "Between 0.5 and 5 eV, a small sphere of it in water absorbs with its most prominent peak at 1.06 eV, where its cross-section for each volume is 7.2 μm² per μm³ and ε is −1.7 + 11i for the polarisation that absorbs most. By 5 eV that cross-section has risen further, to 41. The sphere's plasmon needs ε₁ near −3.5 and a small ε₂.", "From 0.34 eV to 0.86 eV the crystal is hyperbolic: ε₁ is negative for one polarisation and positive for another, and in both larger in size than ε₂. The loss matters least at 0.45 eV, where ε is −92 + 26i across c and 18 + 3.1i along c. Its lower end is set by the positive ε₁, and just beyond it ε is 5.8 + 7.5i along c. Its upper end is set by the negative ε₁, and just beyond it ε is −12 + 12i across c.", "The remaining notes are on the crystal's structure and ground state.", "The crystal lies 21 meV per atom above another structure of this formula, one from OQMD in space group P6_3/mmc."]}, "run_times": {"this_property": ["r²SCAN single point with independent-particle optics (8 atoms, 675 k-points, 116 bands, k·p interpolation between the k-points): 65 s on 4 vCPUs (AMD EPYC)."]}}